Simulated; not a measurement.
{"formula": "RbHoSnI6", "space_group": "P312", "property": "band gap", "method": {"name": "HSE06, without phonons or spin–orbit coupling, but for the values that name the coupling", "program": "our DFT code", "known_error": "In our tests on six semiconductors with 4f electrons in the core, HSE06's gap was narrower than the measured one, mostly an edge of absorption, by 0.35 eV on average and by up to 0.6."}, "notes": ["HSE06's band edges were sought on its k-mesh, at points where the ground state's bands lie at or near their edges, and where its own levels pointed to a narrower gap. So a place that symmetry doesn't fix is usually taken from those bands, and is only rough.", "Real 4f levels can lie within the gap, and absorb light below it.", "Coordinates of k are in the reciprocal axes of the conventional cell.", "The remaining notes are on the crystal's structure and ground state.", "Ho is calculated as trivalent, with its 4f electrons held in the core, so their moment and levels are left out. Its PAW file is pslibrary's, regenerated with an added f projector that was set by agreement with VASP.", "The ground state's values with spin–orbit coupling are our DFT code's without it, plus the changes that VASP finds in r²SCAN, since our DFT code can't add it with our PAW files that hold 4f electrons in the core."], "caution": "The crystal's structure or ground state is in some doubt; see the notes after the results.", "values": {"band_gap_eV": 3.55, "gap_type": "direct", "valence_top_at": "near k = (0.67, −0.33, 0.27)", "conduction_bottom_at": "near k = (0.67, −0.33, 0.27)", "least_direct_gap_eV": 3.55, "band_gap_with_spin_orbit_eV": 3.29, "least_direct_gap_with_spin_orbit_eV": 3.29}, "structure": {"cell": {"a": 7.988, "c": 7.527}, "sites": [["Rb", "1a", 0, 0, 0], ["Ho", "1d", "1/3", "2/3", 0.5], ["Sn", "1f", "2/3", "1/3", 0.5], ["I", "6l", 0.0142, 0.379, 0.2643]], "relaxed_in": "r²SCAN+rVV10", "starting_structure": "a calculated one from the Alexandria database"}, "ground_state": {"method": "r²SCAN+rVV10", "program": "our DFT code", "energy_above_hull_meV_per_atom": 32, "band_gap_eV": 3.11, "band_gap_with_spin_orbit_eV": 2.84, "magnetic_order_without_4f_moments": "none"}, "notes_on_the_results": {"notes": ["The gap with spin–orbit coupling is HSE06's, less the 0.26 eV that the coupling takes from the gap in VASP's r²SCAN on this structure. That is only an estimate, and may be too wide, since VASP's band edges weren't searched for. The least direct gap with it is estimated in the same way. The coupling can't be added in our DFT code, since our PAW files with 4f electrons in the core are only scalar-relativistic.", "The remaining notes are on the crystal's structure and ground state.", "The ground state's band edges weren't searched for again with spin–orbit coupling, so its gap with that may be too wide."]}, "run_times": {"this_property": ["Our DFT code, HSE06 single point with band energies (9 atoms, 3×3×3 k-mesh, bands at 4 k-points): 1.9 min on 16 vCPUs (Intel Xeon)."]}}